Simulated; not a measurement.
{"formula": "FePS3", "space_group": "C2/m", "property": "relaxed structure and ground state", "method": {"name": "AM05", "program": "VASP 6.6.1", "in_general": "The crystal is relaxed with density functional theory in VASP, a plane-wave PAW code, using AM05, a GGA functional, with spin. DFT starts from a learned potential's guess (PET-MAD or PET-OMat) where that lies near the starting structure, and from the starting structure too where the guess goes far. A few collinear magnetic orders are tried wherever a moment survives, and the relaxation keeps the starting symmetry unless such an order lowers it. All this is at 0 K, for perfectly ordered crystals, without zero-point energy, spin–orbit coupling, a Hubbard U or long-range dispersion forces. VASP gives the energies, forces and stresses, and our own optimiser moves the atoms and the cell, with the stress corrected for the finite cutoff.", "caveats": ["The ground state's runs didn't search the filling of the open d or f shell, so a state of lower energy, perhaps with a gap, may have been missed."]}, "caution": "Some of these results are doubtful; see the notes after them.", "structure": {"cell": {"a": 5.809, "b": 10.093, "c": 10.35, "beta": 101.69}, "sites": [["Fe", "4g", 0, 0.1686, 0], ["P", "4i", 0.462, 0, 0.8926], ["S", "4i", 0.2125, 0, 0.1521], ["S", "8j", 0.2253, 0.3297, 0.153]], "relaxed_in": "AM05", "starting_structure": "a measured one from the Crystallography Open Database", "before_relaxation": {"space_group": "C2/m", "cell": {"a": 5.934, "b": 10.28, "c": 6.772, "beta": 107.2}, "sites": [["Fe", "4g", 0, 0.1672, 0], ["P", "4i", 0.4429, 0, 0.8292], ["S", "4i", 0.2508, 0, 0.2474], ["S", "8j", 0.2481, 0.3341, 0.2479]]}}, "values": {"volume_Å3_per_atom": 29.71, "density_g_per_cm3": 2.05, "band_gap_eV": 0.0, "magnetic_order": "ferromagnetic", "net_spin_moment_μB_per_formula_unit": 3.78, "largest_atomic_spin_moment_μB": 3.18}, "measured": ["The calculation began from the structure of COD 1527654 (Klingen et al., Zeitschrift für anorganische und allgemeine Chemie 401, 97, 1973)."], "notes_on_the_results": {"notes": ["Relaxed FePS₃: space group C2/m, 10 atoms in the primitive cell, 29.71 Å³ per atom, 2.05 g/cm³", "Neighbours: Fe has 6 S (2 at 2.45 and 4 at 2.47 Å) [FeS₆ octahedron, angles 84 to 97°]. P has 3 S at 2.04 Å and 1 P at 2.18 Å. S1 has 1 P at 2.04 Å and 2 Fe at 2.47 Å. S2 has 1 P at 2.04 Å and 2 Fe at 2.45 and 2.47 Å. The shortest Fe–Fe distance is 3.34 Å.", "The strongest bonds, judged by their lengths, form layers, and the shortest contact between those is S–S at 7.25 Å.", "This relaxation began from a learned potential's guess, far from the starting structure, from which the calculation couldn't be completed.", "Elemental S couldn't be calculated in AM05, so there is no formation energy.", "Magnetism: undecided, since no order with opposed spins converged. The results here are for parallel spins, which make it ferromagnetic, with a net moment of 3.78 μB per formula unit (μ₀M = 0.296 T). The moments within atomic spheres, whose radii are about 0.4 of each atom's shortest bond and so grow with it, are Fe 3.18, S1 0.08, S2 0.08 μB.", "No other order converged.", "Band gap (AM05): none, so it is a metal. The density of states at the Fermi level, averaged over about 0.1 eV, is 0.76 per eV per atom. Its spin polarisation is 39%, in favour of the minority spin. It isn't a half-metal: the minority spin has a gap of 0.19 eV, but the Fermi level lies 0.19 eV below it."], "on_the_method": {"caveats": ["Its layers, chains or molecules are all but unbound in this functional, so its volume probably depends on where the relaxation stopped."]}}, "run_times": {"this_calculation": ["VASP, AM05 single point, 3 runs (10 atoms, light settings): from 33 s (3×3×3 k-mesh, spin-polarised) to 8.4 min (105 k-points) on 16 vCPUs, summing to 9.7 min.", "VASP, AM05 single point, 3 runs (20 atoms, 48 k-points, spin-polarised, light settings): 35 to 50 min each on 32 vCPUs, summing to 2.1 h.", "The learned potential PET-OMat, finite-difference Hessian to precondition DFT's relaxation, 8 runs (10 atoms): 8 to 14 s each on 4 vCPUs, summing to 79 s.", "VASP, AM05 relaxation, 6 runs (10 atoms, spin-polarised): from 12 min (45 k-points, 12 steps) to 3.8 h (75 k-points, 10 steps) on 16 vCPUs, summing to 13 h.", "VASP, AM05 relaxation, unconverged (10 atoms, 40 k-points, spin-polarised, 26 steps): 4.9 h on 16 vCPUs (AMD EPYC).", "VASP, AM05 relaxation, with its SCF unconverged, 2 runs (10 atoms, 30 k-points, spin-polarised): 25 to 39 min each on 16 vCPUs.", "VASP, check of an input that wasn't run, unfinished, 4 runs: 1 to 2 s each on 16 vCPUs, summing to 7 s.", "VASP, check of an input that wasn't run, unfinished, 2 runs: 2 s each on 32 vCPUs (AMD EPYC).", "VASP, AM05 single point, with its SCF unconverged, 6 runs (10 atoms, spin-polarised, light settings): from 32 min to 38 min (both of those: 96 k-points) on 16 vCPUs, summing to 3.4 h.", "VASP, AM05 single point, with its SCF unconverged, 4 runs (20 atoms, 54 k-points, spin-polarised, light settings): 51 to 84 min each on 32 vCPUs, summing to 4.1 h.", "VASP, AM05 single point with band energies (10 atoms, 196 k-points, bands at 225 k-points, spin-polarised): 51 min on 16 vCPUs (AMD EPYC).", "Together these used 571 vCPU-hours."]}}